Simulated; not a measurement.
{"formula": "La2Al7", "space_group": "P-3m1", "property": "orbital make-up of the electronic states", "method": {"name": "r²SCAN, with Löwdin's projections of the states", "program": "our DFT code", "known_error": "In our tests on 61 crystals, our DFT code and VASP agreed within 0.05 eV on a centre and 1 point on a share nine times in ten, but another choice of orbitals often changes a share by 10 to 60% of itself, and typically moves a centre by 0.1 eV, or by 0.3 for an early metal's d and 0.7 for a metal's p."}, "notes": ["Our DFT code projects the states on free atoms' orbitals, made orthogonal by Löwdin's method, and our own script averages over energy, so counts and shares are approximate.", "A shell's centre is the mean energy of the middle 80% of its filled states, over all its element's atoms, and its marks are the means around their 10% and 90% points. Its count includes its share of the bonds, so a formally empty shell has one too.", "Energies are from the Fermi level, and states are counted down to −12 eV, or −17 for La 5d and Al 3p. A shell may have gaps between its marks, so its centre is a mean and needn't be a level. Weight in a distant band can pull a mark far out, and the centre too.", "Densities of states are of both spins, and are converged to about 5%, except beside narrow peaks and in dips. Those at the Fermi level are averaged over about 0.1 eV, so beside a steep edge they take in its tail.", "The rest of the states lies in shells that aren't named, such as most elements' outer s, or in no orbital, as between the atoms. Most metals' empty p shells aren't projected on, so their neighbours' counts and shares take in part of that weight.", "The d shell of La is wide enough to take in part of the neighbours' states, so its weight in the filled states and at the Fermi level can be too high.", "The f shell of La is empty in the free atom, so its count is mixed in from other states, and its weight in the filled states and at the Fermi level depends much on the projection."], "values": {"filled_shells": {"La 5d": {"electrons_per_atom": 2.4, "centre_eV": -2.31, "lower_mark_eV": -6.0, "upper_mark_eV": -0.5}, "La 4f": {"electrons_per_atom": 0.2, "centre_eV": -1.5, "lower_mark_eV": -4.1, "upper_mark_eV": -0.2}, "Al 3p": {"electrons_per_atom": 2.1, "centre_eV": -3.22, "lower_mark_eV": -7.2, "upper_mark_eV": -0.9}}, "states_at_the_fermi_level_per_eV_per_atom": 0.34, "mean_states_per_eV_per_atom_in_ranges_from_the_fermi_level": {"−1.5 to 0 eV": 0.44, "−0.3 to 0 eV": 0.33, "0 to 0.3 eV": 0.44, "0 to 1.5 eV": 0.57}, "shares_at_the_fermi_level_percent": {"Al 3p": 43, "La 5d": 34, "La 4f": 6, "the rest": 17}, "states_at_the_fermi_level_per_eV_per_atom_of_its_element": {"La 5d": 0.52, "La 4f": 0.096, "Al 3p": 0.19}}, "structure": {"cell": {"a": 6.05, "c": 6.017}, "sites": [["La", "2d", "1/3", "2/3", 0.1407], ["Al", "1a", 0, 0, 0], ["Al", "6i", 0.1769, 0.8231, 0.6628]], "relaxed_in": "r²SCAN", "starting_structure": "a calculated one from the Open Quantum Materials Database"}, "ground_state": {"method": "r²SCAN", "program": "our DFT code", "energy_above_hull_meV_per_atom": 33, "magnetic_order": "none"}, "notes_on_the_results": {"notes": ["Within 1.5 eV of the Fermi level the density of states, per eV and atom and averaged over about 0.1 eV, is highest (0.76) at +1.30 eV. Within 1.5 eV of the Fermi level it is lowest (0.25) at −0.35 eV."]}, "run_times": {"this_property": ["Our DFT code, r²SCAN single point with density of states (9 atoms, 294 k-points, 1,859-point k-mesh for the density of states): 9 s on 16 vCPUs (AMD EPYC)."]}}